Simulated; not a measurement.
{"formula": "TmAgS2", "space_group": "I4_1md", "property": "second-order optical susceptibility", "method": {"name": "r²SCAN perturbation theory to third order, for the electrons at low frequency with the ions held", "program": "Our DFT code, with our own scripts for the figures over directions", "known_error": "The error of these figures isn't known, since our tests against measurement counted no such run."}, "notes": ["The response has local fields but no excitons, and keeps r²SCAN's own gap, which is about 1.6 eV on its k-mesh, though a mesh can miss the band edges.", "The remaining notes are on the crystal's structure and ground state.", "A real form can lie above another if it is made at high pressure or temperature. DFT can also misrank two forms, as r²SCAN puts rutile above anatase, and hcp Co above bcc.", "Tm is calculated as trivalent, with its 4f electrons held in the core, so their moment and levels are left out. Its PAW file is pslibrary's, regenerated with an added f projector that was set by agreement with VASP.", "Tm's empty 4f level may really lie below the conduction band, and narrow the gap.", "r²SCAN puts Cu's and Ag's filled d levels too high, so such a compound's gap is typically 0.6 to 1.1 eV too narrow, and can close."], "caution": "Some of these results are doubtful; see the notes after them.", "structure": {"cell": {"a": 5.354, "c": 11.871}, "sites": [["Ag", "4a", 0, 0, 0], ["Tm", "4a", 0, 0, 0.4624], ["S", "4a", 0, 0, 0.233], ["S", "4a", 0, 0, 0.6876]], "relaxed_in": "r²SCAN", "starting_structure": "a calculated one from the Materials Project"}, "values": {"powder_d_pm_per_V": null, "largest_d_with_pump_and_harmonic_polarised_alike_pm_per_V": null}, "ground_state": {"method": "r²SCAN", "program": "our DFT code", "energy_above_hull_meV_per_atom": 18, "magnetic_order_without_4f_moments": "none"}, "notes_on_the_results": {"notes": ["This run failed a check, so its figures are only in these notes, as calculated, and aren't given as values. The program's own bound on the numerical error of its third-order response, in r²SCAN, stayed over a quarter of the largest entry on the meshes that were tried.", "d = χ⁽²⁾/2 in pm/V, with x, y and z along a, b and c: d₃₃ = +5.48, d₃₁ = −1.51, and symmetry gives the rest.", "Kurtz and Perry's root mean square over orientations, as for a powder, is 2.36 pm/V. With the pump and its harmonic polarised alike, d reaches 5.48 pm/V, along c.", "The electrons' refractive index at low frequency is 2.662 for light polarised across c and 2.531 along it. Miller's ratio, the powder's d over the cube of the mean susceptibility of 5.86, is 0.012 pm/V.", "The k-points, the basis and the real-space grids leave an error of up to about 41% of the largest entry of χ⁽²⁾. That is the program's own bound, whose part from the k-points was 2 to 25 times the true error in our tests.", "The remaining notes are on the crystal's structure and ground state.", "The crystal lies 18 meV per atom above another structure of this formula, one built by analogy in space group Pnma."]}, "run_times": {"this_property": ["Our DFT code, r²SCAN DFPT Raman tensors and χ⁽²⁾ with their ground state, 2 runs (8 atoms, 6×6×6 non-uniform k-mesh for the field's response in a reduced basis): 3.5 min (6×6×6 k-mesh) and 6.7 min (5×5×5 k-mesh) on 16 vCPUs."]}}